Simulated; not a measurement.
{"formula": "GaAl2N3", "space_group": "Cc", "property": "refractive index and optical absorption", "method": {"name": "r²SCAN by independent particles, moved to HSE06's gap, without excitons, local fields, phonons or spin–orbit coupling", "program": "dft", "known_error": "In our tests on 54 crystals with direct gaps over 1.2 eV, it missed the refractive index measured below the gap by 3% on average, while Abbe numbers were about a quarter too high, and absorption near the edge was often only half the measured."}, "notes": ["The remaining notes are on the crystal's structure and ground state.", "The gap in r²SCAN is typically 20 to 30% too narrow, by our tests."], "structure": {"cell": {"a": 5.403, "b": 9.359, "c": 5.404, "beta": 109.48}, "sites": [["Ga", "4a", 0, 0.0844, 0], ["Al", "4a", 0, 0.2512, 0.4998], ["Al", "4a", 0.4993, 0.0831, 0.4998], ["N", "4a", 0.3692, 0.4123, 0.118], ["N", "4a", 0.3716, 0.245, 0.6281], ["N", "4a", 0.3837, 0.083, 0.1286]], "relaxed_in": "r²SCAN", "starting_structure": "a calculated one from the Alexandria database"}, "values": {"refractive_index_at_long_wavelengths": 2.08, "electronic_permittivity": 4.32, "refractive_index_at_589_nm": 2.12, "birefringence_at_long_wavelengths": 0.005, "birefringence_at_589_nm": 0.005, "abbe_number": 37, "onset_of_direct_absorption_at_1_per_μm_eV": 4.65, "onset_above_band_gap_eV": 0.09, "onset_of_direct_absorption_at_10_per_μm_eV": 5.41, "direct_absorption_at_589_nm_per_μm": 0, "efficiency_of_an_ideal_solar_cell_0.5_μm_thick_by_direct_absorption_percent": 0.0}, "measured": ["Measured on Al2GaN3 (alloy, P63mc): refractive index 2.174 (film, in the basal plane, prism coupling at 632.8 nm).", "Measured on Al2GaN3 (alloy, P63mc): refractive index 2.211 (film, along c, prism coupling at 632.8 nm).", "Measured on Al2GaN3 (alloy, P63mc): refractive index 2.176 (film, in the basal plane, prism coupling at 632.8 nm)."], "ground_state": {"method": "r²SCAN", "program": "dft", "energy_above_hull_meV_per_atom": 18, "magnetic_order": "none"}, "notes_on_the_results": {"notes": ["Every transition is moved up by 0.78 eV, which makes the least direct gap 4.64 eV, as in HSE06. The band gap in HSE06 is 4.56 eV, and without phonons nothing is absorbed between the two.", "The transition across r²SCAN's least direct gap, at Γ, is allowed: its Kane energy 2|p|²/m is 12.36 eV, as a mean over polarisations. That is summed over the 3 transitions within about 0.03 eV of the lowest.", "The polarisations' onsets lie close together: their spread, from where one reaches 1 per μm to where all do, is 0.02 eV.", "Up to 12 eV, the mean ε₂, smoothed, has peaks of 7.9 at 8.5 eV and 5.8 at 11.3 eV.", "The onsets share the error of HSE06's gap. In our tests on crystals other than halides to which it gave 4 to 6 eV, HSE06 missed 14 measured band gaps by 0.4 eV on average, nearly always too narrow, and 28 edges of absorption by as much, either way.", "The remaining notes are on the crystal's structure and ground state.", "Another structure of this formula, one from the Materials Project in space group Cm, lies 12 meV per atom below the crystal."]}, "run_times": {"this_property": ["HSE06 single point with band energies (12 atoms, 36 k-points, bands at 3 k-points): 11 s on 16 vCPUs (AMD EPYC).", "r²SCAN single point with independent-particle optics, 2 runs (12 atoms, 5×5×5 k-mesh): 13 s (1 k-point for the optics, 20 empty bands) and 5.3 min (31 empty bands) on 4 vCPUs (AMD EPYC).", "Together these used 25 vCPU-minutes."]}}